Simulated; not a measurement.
{"formula": "Ca5CuAu2", "space_group": "Pbam", "property": "optical response and colour of a metal", "method": {"name": "r²SCAN", "program": "dft", "known_error": "In our tests on 21 metals, its reflectance near 633 nm missed the measured one by 4 percentage points in the median, but by 19 to 28 in copper, TiN and AuAl₂, and in an earlier test by 38 in VN."}, "notes": ["The spectrum is that of independent particles, without local fields or spin–orbit coupling. The free electrons' damping isn't calculated, but taken as 0.1 eV. The transitions between bands are smeared by 0.1 eV, and their lifetimes, which would smooth peaks and dips, are left out.", "A reflectance is a flat surface's at normal incidence, and the colour is that of its mirror reflection in daylight. They and ε are means over polarisations. The film is free-standing and has that mean ε, and the sunlight is AM1.5G. The sphere is far smaller than the wavelength, and a value for a range is a mean over photon energy.", "r²SCAN puts the filled d bands of Au too high, so any transitions from them begin too low, in a true metal by some tenths of an eV.", "The lowest plasmon is taken as the first energy at which ε₁ rises through zero with an ε₂ under 2, or under 5 if that zero is sharp. The strongest peak of energy loss can lie far higher."], "values": {"unscreened_plasma_energy_of_free_electrons_eV": 2.97, "least_unscreened_plasma_energy_over_polarisations_eV": 2.56, "polarisation_of_plasmon_and_onset": "along c", "lowest_plasmon_eV": 3.6, "interband_onset_eV": null, "width_of_clear_window_above_plasmon_eV": 0.0, "reflectance_percent": {"450 nm": 71, "550 nm": 72, "633 nm": 73, "650 nm": 73}, "permittivity_at_633_nm": {"ε1": -12, "ε2": 10}, "interband_ε2": {"0.5 eV": 67, "0.75 eV": 36, "1 eV": 28, "1.25 eV": 30, "1.5 eV": 23, "2 eV": 9.3, "3 eV": 1.8, "5 eV": 4.1}, "plasmonic_quality_−ε1/ε2_at_633_nm": 1.2, "colour_CIELAB": {"L*": 88, "a*": -1, "b*": 1, "C*": 1}, "sunlight_absorbed_by_an_opaque_piece_percent": 31, "daylight_through_a_10_nm_film_percent": 44, "width_of_hyperbolic_range_eV": 0.0, "absorption_of_a_small_sphere_in_water_um2_per_um3": {"400 to 700 nm": 57, "700 to 1350 nm": 5.1}, "mean_interband_ε2_from_800_to_2500_nm": 33}, "structure": {"cell": {"a": 7.982, "b": 12.815, "c": 4.372}, "sites": [["Ca", "2a", 0, 0, 0], ["Ca", "4g", 0.1669, 0.2989, 0], ["Ca", "4h", 0.1746, 0.5943, 0.5], ["Cu", "2c", 0, 0.5, 0], ["Au", "4h", 0.0403, 0.8273, 0.5]], "relaxed_in": "r²SCAN", "starting_structure": "a calculated one from the Alexandria database"}, "ground_state": {"method": "r²SCAN", "program": "dft", "energy_above_hull_meV_per_atom": 66, "magnetic_order": "none"}, "notes_on_the_results": {"notes": ["The free electrons' plasma energy is 2.97 eV (2.6 along a, 2.9 along b and 3.4 along c). The plasmon is given for light polarised along c, where the crystal conducts best. With the transitions between bands, the lowest plasmon lies at 3.60 eV, where that polarisation's ε₁ rises through zero and ε₂, with the free electrons' part, is 1.9. By axis, the lowest plasmons are: none under 8 eV (a zero at 3.84 eV is too damped) along a, 3.57 eV along b and 3.60 eV along c.", "Up to 8 eV, the mean ε₂ of the transitions between bands has a local peak of 4.3 at 5.2 eV. For light polarised along c, the ε₂ of the transitions between bands is already over 1 at 0.3 eV, the lowest energy that is looked at, so no onset is given. It is over 1 at the plasmon, so no clear window, in which it would stay under 1, opens there.", "Between 0.5 and 5 eV, a small sphere of it in water absorbs with its most prominent peak at 3.00 eV, where its cross-section for each volume is 174 μm² per μm³ and ε is −3.1 + 1.4i for the polarisation that absorbs most. The sphere's plasmon needs ε₁ near −3.5 and a small ε₂.", "From 5.40 eV to 5.76 eV, ε₁ is negative for one polarisation and positive for another, and that is the widest of several such stretches. But to count as hyperbolic it has to be larger in size than ε₂ in both, and no such range is 0.05 eV wide. Within that stretch it comes nearest at 5.56 eV, where ε is −0.22 + 3.6i along a, 0.20 + 4.1i along b and 0.29 + 4.3i along c."]}, "run_times": {"this_property": ["r²SCAN single point with independent-particle optics (16 atoms, 144 k-points, 72-point k-mesh for the optics, 282 bands, k·p interpolation between the k-points): 53 s on 16 vCPUs (AMD EPYC)."]}}